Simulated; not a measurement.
{"series": "H in the O vacancy + H on a nearby anion → the vacancy + H₂, in a cell of charge +2, at the vacancy that O221 leaves in a stack of amorphous HfO₂ on amorphous Al₂O₃, and in stacks made from the same glass, by the share of Zr among Hf and Zr", "what_changes": "the share of Zr among Hf and Zr, and with it the glass's own bonds and built-in field, as it rearranged when its cations were replaced. So a change between members is partly an accident of this small cell, and needn't have the sign of the mean over a film", "about": "These values are gathered from the members' own records, and the series may have further members that aren't given here. A pair of members is compared in the methods that have both. The methods disagree on it if two put it in opposite orders, each by more than any stated margin, and it's otherwise too close to tell if one is within that margin. Signs are counted likewise. A percentage is null where the mean size is within the margin. Agreement between methods doesn't show that they're right.", "quantities": [{"quantity": "the barrier from the start, in eV", "methods_and_checks": ["Plane-wave PAW DFT, with waves that fade out about a cutoff of 510 eV and end at 561, the one k-point (¼, ¼, ¼) and 0.01 eV of Gaussian smearing. A learned potential proposed each route, and r²SCAN and HSE06 each relaxed its ends and its elastic band, unless a member's note says otherwise. The other hybrids are single points on HSE06's path, and the other functionals on r²SCAN's. Each member has its own lowest route, so the partner atoms can differ, as well as what the series changes. A route has a start and an end. Each is this route's own local minimum, with the reactants or the products side by side, and their lowest form can lie well under it. Against 10 measured activation energies of H₂'s reaction with dangling bonds and of the H's loss, with zero-point terms, HSE06 was 0.35 eV off on average (16% of their size). That missed our marks, but beat predicting no change between like cases. The others' mean misses were: HISS 0.36 eV (17%), r²SCAN 0.39 eV (18%). At the Si and Ge of a channel, its barriers counted from H₂ in the gas were on average 0.33 eV too low (21%), and its energies to free an H atom 0.48 eV too high (18%). Some of the measured barriers count from H₂ dissolved in the oxide, which could move that first error by 0.1 eV (6%) either way. Those are all in Si, SiGe, SiC or SiO₂, and no other material's, passivant's or step's energy was checked."], "members": [{"member": "0%: a vacancy of O, with amorphous HfO₂", "note": "In HSE06 O50 has left its own site at the end, and lies 0.2 Å from the vacancy's. So the vacancy has moved, and the energies that use the end include that move.", "HSE06": 0.52, "HISS": 0.64, "r²SCAN": 0.39}, {"member": "100%: a vacancy of O, with amorphous ZrO₂", "note": "In HSE06 O50 has left its own site at the end, and lies 0.3 Å from the vacancy's. So the vacancy has moved, and the energies that use the end include that move. In HSE06 and r²SCAN an atom over 5 Å away moves by over 0.4 Å between the ends, so the energies may include a change in the stack itself. The two paths differ in whether Zr9–O237 and O100–Al172 change, so some of the functionals' spread may come from that.", "HSE06": 0.41, "HISS": 0.41, "r²SCAN": 0.22}], "agreement": {"margin": 0.05, "all methods": {"on_each_member's_sign": {"agree": 2, "disagree": 0}, "on_each_pair's_order": {"agree": 1, "disagree": 0}}, "HISS against HSE06": {"on_each_member's_sign": {"agree": 2, "disagree": 0}, "on_each_pair's_order": {"agree": 1, "disagree": 0}, "mean_difference": 0.06, "mean_absolute_difference_as_percent_of_the_mean_size": 12.9, "mean_absolute_difference_in_changes_between_members_as_percent_of_their_mean_size": 109.1}, "r²SCAN against HSE06": {"on_each_member's_sign": {"agree": 2, "disagree": 0}, "on_each_pair's_order": {"agree": 1, "disagree": 0}, "mean_difference": -0.16, "mean_absolute_difference_as_percent_of_the_mean_size": 34.4, "mean_absolute_difference_in_changes_between_members_as_percent_of_their_mean_size": 54.5}}}, {"quantity": "the reverse barrier, in eV", "methods_and_checks": ["Plane-wave PAW DFT, with waves that fade out about a cutoff of 510 eV and end at 561, the one k-point (¼, ¼, ¼) and 0.01 eV of Gaussian smearing. A learned potential proposed each route, and r²SCAN and HSE06 each relaxed its ends and its elastic band, unless a member's note says otherwise. The other hybrids are single points on HSE06's path, and the other functionals on r²SCAN's. Each member has its own lowest route, so the partner atoms can differ, as well as what the series changes. A route has a start and an end. Each is this route's own local minimum, with the reactants or the products side by side, and their lowest form can lie well under it. Against 10 measured activation energies of H₂'s reaction with dangling bonds and of the H's loss, with zero-point terms, HSE06 was 0.35 eV off on average (16% of their size). That missed our marks, but beat predicting no change between like cases. The others' mean misses were: HISS 0.36 eV (17%), r²SCAN 0.39 eV (18%). At the Si and Ge of a channel, its barriers counted from H₂ in the gas were on average 0.33 eV too low (21%), and its energies to free an H atom 0.48 eV too high (18%). Some of the measured barriers count from H₂ dissolved in the oxide, which could move that first error by 0.1 eV (6%) either way. Those are all in Si, SiGe, SiC or SiO₂, and no other material's, passivant's or step's energy was checked."], "members": [{"member": "0%: a vacancy of O, with amorphous HfO₂", "note": "In HSE06 O50 has left its own site at the end, and lies 0.2 Å from the vacancy's. So the vacancy has moved, and the energies that use the end include that move.", "HSE06": 1.29, "HISS": 1.43, "r²SCAN": 1.3}, {"member": "100%: a vacancy of O, with amorphous ZrO₂", "note": "In HSE06 O50 has left its own site at the end, and lies 0.3 Å from the vacancy's. So the vacancy has moved, and the energies that use the end include that move. In HSE06 and r²SCAN an atom over 5 Å away moves by over 0.4 Å between the ends, so the energies may include a change in the stack itself. The two paths differ in whether Zr9–O237 and O100–Al172 change, so some of the functionals' spread may come from that.", "HSE06": 1.13, "HISS": 1.11, "r²SCAN": 1.22}], "agreement": {"margin": 0.05, "all methods": {"on_each_member's_sign": {"agree": 2, "disagree": 0}, "on_each_pair's_order": {"agree": 1, "disagree": 0}}, "HISS against HSE06": {"on_each_member's_sign": {"agree": 2, "disagree": 0}, "on_each_pair's_order": {"agree": 1, "disagree": 0}, "mean_difference": 0.06, "mean_absolute_difference_as_percent_of_the_mean_size": 6.6, "mean_absolute_difference_in_changes_between_members_as_percent_of_their_mean_size": 100.0}, "r²SCAN against HSE06": {"on_each_member's_sign": {"agree": 2, "disagree": 0}, "on_each_pair's_order": {"agree": 1, "disagree": 0}, "mean_difference": 0.05, "mean_absolute_difference_as_percent_of_the_mean_size": 4.1, "mean_absolute_difference_in_changes_between_members_as_percent_of_their_mean_size": 50.0}}}, {"quantity": "the reaction energy, in eV", "methods_and_checks": ["Plane-wave PAW DFT, with waves that fade out about a cutoff of 510 eV and end at 561, the one k-point (¼, ¼, ¼) and 0.01 eV of Gaussian smearing. A learned potential proposed each route, and r²SCAN and HSE06 each relaxed its ends and its elastic band, unless a member's note says otherwise. The other hybrids are single points on HSE06's path, and the other functionals on r²SCAN's. Each member has its own lowest route, so the partner atoms can differ, as well as what the series changes. A route has a start and an end. Each is this route's own local minimum, with the reactants or the products side by side, and their lowest form can lie well under it. Against 10 measured activation energies of H₂'s reaction with dangling bonds and of the H's loss, with zero-point terms, HSE06 was 0.35 eV off on average (16% of their size). That missed our marks, but beat predicting no change between like cases. The others' mean misses were: HISS 0.36 eV (17%), r²SCAN 0.39 eV (18%). At the Si and Ge of a channel, its barriers counted from H₂ in the gas were on average 0.33 eV too low (21%), and its energies to free an H atom 0.48 eV too high (18%). Some of the measured barriers count from H₂ dissolved in the oxide, which could move that first error by 0.1 eV (6%) either way. Those are all in Si, SiGe, SiC or SiO₂, and no other material's, passivant's or step's energy was checked."], "members": [{"member": "0%: a vacancy of O, with amorphous HfO₂", "note": "In HSE06 O50 has left its own site at the end, and lies 0.2 Å from the vacancy's. So the vacancy has moved, and the energies that use the end include that move.", "HSE06": -0.77, "HISS": -0.79, "r²SCAN": -0.91}, {"member": "100%: a vacancy of O, with amorphous ZrO₂", "note": "In HSE06 O50 has left its own site at the end, and lies 0.3 Å from the vacancy's. So the vacancy has moved, and the energies that use the end include that move. In HSE06 and r²SCAN an atom over 5 Å away moves by over 0.4 Å between the ends, so the energies may include a change in the stack itself. The two paths differ in whether Zr9–O237 and O100–Al172 change, so some of the functionals' spread may come from that.", "HSE06": -0.72, "HISS": -0.69, "r²SCAN": -1.0}], "agreement": {"margin": 0.05, "all methods": {"on_each_member's_sign": {"agree": 2, "disagree": 0}, "on_each_pair's_order": {"agree": 0, "disagree": 1}}, "HISS against HSE06": {"on_each_member's_sign": {"agree": 2, "disagree": 0}, "on_each_pair's_order": {"agree": 0, "disagree": 0, "too_close_to_tell": 1}, "mean_difference": 0.005, "mean_absolute_difference_as_percent_of_the_mean_size": 3.4, "mean_absolute_difference_in_changes_between_members_as_percent_of_their_mean_size": 100.0}, "r²SCAN against HSE06": {"on_each_member's_sign": {"agree": 2, "disagree": 0}, "on_each_pair's_order": {"agree": 0, "disagree": 0, "too_close_to_tell": 1}, "mean_difference": -0.21, "mean_absolute_difference_as_percent_of_the_mean_size": 28.2, "mean_absolute_difference_in_changes_between_members_as_percent_of_their_mean_size": 280.0}}}]}